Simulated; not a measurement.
{"material": "amorphous SiO₂/largely crystalline HfO₂ with an oxide layer of 75% Sn and 25% C", "family": "dipole layers between amorphous silica and largely crystalline hafnia", "design": {"dopant": "C", "codopant": "Sn", "share": 75}, "added_cations_1e14_per_cm2": {"C": 1.81, "Sn": 5.44}, "method": "Learned potentials made this structure. NEP89 quenched the two films, and PET-MAD relaxed them, and then, with every mass set to 25 u, melted the middle of the stack at 5000 K, held it at 3200 K for 4.5 ps, cooled it to 1400 K in 9 ps and then to 100 K, and relaxed it. r²SCAN at 500 eV (PAW, Γ point, dipole correction) then relaxed it for up to 12 steps, towards 0.12 eV/Å. Atoms tagged 0 stayed where the potentials put them, and those tagged 2 moved as one body. The undoped stacks' and crystalline oxides' values were calculated beforehand in the DFT code, with the same PAW files. A threshold shift is the vacuum step of a blank, which is the same stack with a layer of HfO₂, less this stack's. In trials with C alone, no chain of bonds joined the silica to the hafnia in 12 of 16 cells. The shift of such a cell is that of two separate faces with the oxide between them, and not of a bonded gate stack. About half of the carbon was free CO₂.", "check_against_measurements": "This method missed its check: for six elements, differences between mean shifts were 0.32 V off, where 0.25 was allowed and predicting no change gives 0.44. That supports a large change's direction, and not its size. The other quantities are unchecked. No measured shift was compared for C. No measured shift was compared for Sn.", "limits": "There is no silicon channel, gate metal or fixed charge, and the layer was put at the interface by hand. The potentials have no explicit long-range electrostatics. PET-MAD's energies favour large dipoles more than r²SCAN's do, so it probably exaggerates differences between layers. The slab's free faces can set its gap. The melt's height is fixed by an assumed volume for each oxide, which the added thickness mostly repeats.", "note": "This is one small glass. Its step scatters from glass to glass by 0.6 to 1.2 V, depending on the layer, so only the mean of many is a prediction. A state's shares are as the DFT code divides it among the atoms, and another division would give other shares.", "zero_of_the_shifts": "The blank only adds HfO₂ to HfO₂, which should shift nothing, yet its vacuum step lies 0.26 ± 0.05 V from that of the stack with no layer, for an unknown cause. So the zero of these shifts is unsure by about that much, and those from the blank were mostly more negative than the measured ones. This layer's mean shift is negative from the blank and positive from the stack with no layer, so the calculation doesn't show which way it moves a threshold.", "threshold_shift_of_all_cells_V": {"mean": -0.036, "standard_error": 0.083, "cells": 109, "mean_from_the_stack_with_no_layer": 0.243}, "r2SCAN": {"vacuum_step_hafnia_less_silica_eV": -0.478, "slab_gap_eV": 2.195, "highest_filled_state_shares": {"O": 0.96, "Si": 0.01, "Hf": 0.03, "Sn": 0.0, "C": 0.0}, "lowest_empty_state_shares": {"O": 0.58, "Si": 0.04, "Hf": 0.01, "Sn": 0.36, "C": 0.01}, "threshold_shift_V": -1.212, "largest_force_left_eV_per_angstrom": 0.213, "dopants": {"C": {"effective_coordination_number": 2.48, "oxygen_bond_angstrom": 1.221, "share_of_its_oxygens_on_Si": 0.0, "share_of_its_oxygens_on_Hf": 0.2}, "Sn": {"effective_coordination_number": 4.59, "oxygen_bond_angstrom": 2.007, "share_of_its_oxygens_on_Si": 0.52, "share_of_its_oxygens_on_Hf": 0.44}}, "Si_O_Si_bridges": 39, "oxygens_on_one_Si": 20, "O_O_bonds": 0}, "structure_from_the_learned_potentials": {"cell_angstrom": [10.5, 10.5, 30.0], "elements": "O O O O O O O O O Si O O Si Si O Si Si Si O O O O O O O Si O O O O O Si O O O O O O O O O O Si Si Si O Si O O O Si O O O Si Si O O Si Si Si O Si O Si Si O O Si O Si Si O Hf O O O O O O O Hf Hf O O O Hf Hf O Hf O O O Hf Hf O Hf O O O Hf O O O O O O Hf O O O O Hf O O Hf O Hf Hf O O O O Hf O Hf O O O O O Hf O Hf Hf O Hf Hf O Hf O Hf O O O O Sn Sn O O Sn O Sn O O O C O O O O O O Sn C O O Sn", "tags": "100100010010101110101101110110001101111000110010000000101110111110110000222121121221112121122211111112121211212221111122122112111222221221222122111111111111111111111111", "positions_angstrom": [[9.558, 5.826, 12.511], [7.977, 2.748, 7.081], [0.426, 9.484, 7.663], [6.51, 7.455, 15.395], [2.584, 2.646, 5.954], [4.185, 0.449, 6.415], [9.515, 9.741, 5.477], [1.849, 5.196, 10.213], [2.039, 4.202, 7.98], [7.746, 1.691, 8.277], [8.602, 3.364, 12.895], [6.371, 1.012, 7.82], [3.097, 1.3, 9.506], [0.568, 9.525, 6.037], [1.4, 7.696, 14.696], [5.283, 4.965, 9.87], [1.959, 3.839, 11.167], [9.56, 9.828, 8.451], [4.564, 1.948, 9.265], [1.297, 8.131, 5.54], [7.987, 6.483, 10.276], [3.536, 10.288, 10.098], [8.597, 4.931, 5.84], [5.797, 8.377, 10.603], [7.344, 2.304, 9.741], [6.165, 4.303, 15.874], [0.085, 3.268, 6.452], [9.171, 0.546, 11.625], [9.023, 7.13, 14.684], [8.351, 9.051, 7.696], [9.152, 0.88, 8.281], [5.559, 10.349, 7.073], [6.146, 2.752, 16.398], [3.022, 4.17, 12.353], [2.138, 6.81, 7.715], [2.295, 2.37, 10.479], [9.816, 9.272, 9.947], [6.155, 2.085, 12.147], [1.276, 4.942, 16.569], [9.245, 4.48, 8.424], [2.243, 1.184, 8.106], [7.773, 6.522, 7.791], [8.832, 7.172, 13.078], [9.13, 0.431, 15.367], [9.147, 3.828, 6.915], [1.614, 5.299, 5.657], [5.646, 2.008, 19.681], [8.038, 7.598, 5.454], [1.598, 0.23, 5.704], [6.657, 4.666, 9.05], [1.607, 3.85, 6.462], [4.051, 5.562, 8.973], [10.165, 6.702, 6.82], [6.602, 9.758, 5.933], [5.842, 1.989, 10.368], [1.216, 6.734, 6.38], [4.57, 8.054, 14.292], [1.098, 9.848, 11.967], [5.092, 9.678, 9.892], [2.69, 1.112, 6.536], [6.682, 7.114, 11.098], [5.556, 5.959, 11.122], [10.046, 9.7, 11.484], [9.319, 1.945, 16.058], [9.91, 4.281, 12.871], [8.066, 5.465, 8.971], [5.133, 3.596, 10.794], [6.032, 0.335, 10.506], [8.619, 6.443, 6.418], [5.19, 9.317, 8.305], [2.451, 5.576, 8.728], [8.099, 9.102, 6.084], [5.572, 3.921, 22.729], [4.102, 7.422, 24.116], [2.807, 2.175, 24.491], [7.056, 5.703, 20.904], [5.249, 9.172, 24.542], [4.243, 5.584, 20.408], [1.838, 0.259, 19.046], [8.102, 3.923, 22.539], [1.33, 1.879, 17.219], [6.689, 5.672, 23.02], [1.438, 2.175, 23.016], [2.733, 0.139, 14.48], [9.6, 5.811, 20.125], [1.879, 3.918, 18.983], [1.439, 9.174, 23.014], [0.606, 5.516, 18.732], [0.0, 2.172, 24.543], [3.196, 0.348, 20.499], [7.794, 0.559, 14.412], [2.808, 9.176, 24.489], [2.806, 5.678, 24.49], [4.102, 0.422, 24.119], [8.496, 4.126, 20.404], [1.754, 2.136, 20.876], [3.233, 3.83, 20.464], [4.902, 0.553, 19.181], [4.181, 9.06, 20.592], [9.086, 9.611, 16.255], [5.702, 5.539, 18.898], [2.852, 7.424, 22.532], [1.725, 9.076, 20.953], [5.247, 5.671, 24.541], [9.467, 2.316, 20.65], [8.057, 5.674, 24.495], [5.004, 3.467, 19.151], [7.917, 2.909, 17.345], [0.322, 3.924, 22.73], [6.976, 9.218, 20.602], [0.323, 7.424, 22.728], [0.001, 9.173, 24.542], [9.353, 7.423, 24.122], [1.478, 7.418, 18.9], [5.395, 5.282, 16.917], [8.166, 7.997, 17.077], [9.25, 8.327, 18.702], [0.416, 9.282, 19.41], [4.101, 3.921, 24.12], [8.102, 0.423, 22.537], [9.802, 0.5, 18.92], [8.058, 2.175, 24.496], [8.104, 7.422, 22.537], [0.644, 2.097, 19.12], [9.522, 9.292, 20.887], [6.69, 2.174, 23.021], [6.671, 9.256, 17.473], [7.783, 4.534, 16.031], [10.42, 0.365, 14.383], [2.852, 0.424, 22.533], [5.574, 0.424, 22.729], [9.355, 0.422, 24.12], [0.324, 0.423, 22.725], [1.437, 5.675, 23.016], [3.019, 7.298, 20.338], [5.249, 2.172, 24.546], [6.69, 9.173, 23.019], [8.383, 0.615, 20.368], [5.576, 7.422, 22.728], [9.352, 3.923, 24.123], [8.058, 9.176, 24.494], [8.302, 7.508, 20.371], [2.85, 3.924, 22.535], [10.499, 5.674, 24.544], [4.508, 7.377, 18.764], [2.07, 2.326, 14.442], [7.967, 1.535, 12.749], [1.179, 9.46, 13.911], [0.049, 4.388, 14.404], [7.287, 7.328, 12.592], [5.574, 9.073, 19.071], [9.586, 8.505, 12.521], [0.196, 6.267, 15.474], [1.727, 5.659, 20.846], [7.371, 4.244, 18.8], [0.49, 3.686, 11.843], [2.924, 1.402, 14.252], [7.166, 7.017, 18.703], [4.291, 2.065, 20.866], [9.832, 3.649, 18.431], [6.807, 2.135, 20.932], [7.154, 1.545, 18.741], [4.085, 1.689, 13.774], [0.736, 3.082, 15.894], [5.532, 7.761, 14.848], [9.819, 6.49, 17.205], [5.589, 4.469, 14.319], [4.746, 3.441, 12.921]]}, "structure_after_r2SCAN": {"cell_angstrom": [10.5, 10.5, 30.0], "elements": "O O O O O O O O O Si O O Si Si O Si Si Si O O O O O O O Si O O O O O Si O O O O O O O O O O Si Si Si O Si O O O Si O O O Si Si O O Si Si Si O Si O Si Si O O Si O Si Si O Hf O O O O O O O Hf Hf O O O Hf Hf O Hf O O O Hf Hf O Hf O O O Hf O O O O O O Hf O O O O Hf O O Hf O Hf Hf O O O O Hf O Hf O O O O O Hf O Hf Hf O Hf Hf O Hf O Hf O O O O Sn Sn O O Sn O Sn O O O C O O O O O O Sn C O O Sn", "tags": "100100010010101110101101110110001101111000110010000000101110111110110000222121121221112121122211111112121211212221111122122112111222221221222122111111111111111111111111", "positions_angstrom": [[9.491, 5.9, 12.504], [7.977, 2.748, 7.081], [0.426, 9.484, 7.663], [6.426, 7.618, 15.298], [2.584, 2.646, 5.954], [4.185, 0.449, 6.415], [9.515, 9.741, 5.477], [1.792, 5.237, 10.18], [2.039, 4.202, 7.98], [7.746, 1.691, 8.277], [8.592, 3.404, 12.898], [6.371, 1.012, 7.82], [3.074, 1.315, 9.52], [0.568, 9.525, 6.037], [1.378, 7.882, 14.534], [5.28, 4.964, 9.862], [1.911, 3.887, 11.148], [9.56, 9.828, 8.451], [4.55, 1.927, 9.272], [1.297, 8.131, 5.54], [7.958, 6.493, 10.267], [3.501, 10.292, 10.097], [8.597, 4.931, 5.84], [5.725, 8.359, 10.592], [7.327, 2.304, 9.728], [6.161, 4.47, 15.69], [0.085, 3.268, 6.452], [9.019, 0.564, 11.494], [8.997, 7.249, 14.669], [8.351, 9.051, 7.696], [9.152, 0.88, 8.281], [5.559, 10.349, 7.073], [6.163, 2.91, 16.17], [3.003, 4.269, 12.275], [2.138, 6.81, 7.715], [2.262, 2.409, 10.464], [9.78, 9.251, 9.925], [6.154, 2.12, 12.125], [1.47, 5.209, 16.406], [9.245, 4.48, 8.424], [2.243, 1.184, 8.106], [7.773, 6.522, 7.791], [8.773, 7.252, 13.066], [9.143, 0.526, 15.249], [9.147, 3.828, 6.915], [1.614, 5.299, 5.657], [5.728, 2.187, 19.478], [8.038, 7.598, 5.454], [1.598, 0.23, 5.704], [6.657, 4.666, 9.05], [1.607, 3.85, 6.462], [4.051, 5.562, 8.973], [10.165, 6.702, 6.82], [6.602, 9.758, 5.933], [5.835, 1.978, 10.376], [1.216, 6.734, 6.38], [4.43, 8.075, 14.216], [1.019, 9.938, 11.872], [5.054, 9.68, 9.894], [2.69, 1.112, 6.536], [6.645, 7.12, 11.09], [5.548, 5.938, 11.126], [9.96, 9.752, 11.445], [9.317, 2.014, 15.922], [9.872, 4.363, 12.873], [8.066, 5.465, 8.971], [5.1, 3.591, 10.751], [6.004, 0.324, 10.514], [8.619, 6.443, 6.418], [5.19, 9.317, 8.305], [2.451, 5.576, 8.728], [8.099, 9.102, 6.084], [5.655, 4.106, 22.528], [4.186, 7.607, 23.915], [2.89, 2.36, 24.29], [7.108, 5.894, 20.707], [5.332, 9.356, 24.341], [4.314, 5.765, 20.202], [1.922, 0.42, 18.859], [8.185, 4.108, 22.338], [1.503, 1.976, 17.012], [6.772, 5.856, 22.819], [1.521, 2.359, 22.815], [2.656, 0.314, 14.416], [9.66, 5.916, 19.894], [1.925, 4.077, 18.803], [1.522, 9.358, 22.813], [0.73, 5.731, 18.565], [0.083, 2.356, 24.342], [3.286, 0.523, 20.31], [7.735, 0.58, 14.388], [2.891, 9.361, 24.288], [2.889, 5.862, 24.289], [4.185, 0.606, 23.918], [8.486, 4.314, 20.277], [1.846, 2.3, 20.664], [3.313, 4.002, 20.269], [4.976, 0.734, 18.973], [4.296, 9.248, 20.392], [9.297, 9.684, 16.089], [5.776, 5.719, 18.701], [2.936, 7.608, 22.331], [1.826, 9.253, 20.747], [5.33, 5.856, 24.34], [9.549, 2.576, 20.277], [8.14, 5.859, 24.294], [5.091, 3.652, 18.957], [7.952, 3.082, 17.109], [0.405, 4.109, 22.529], [7.08, 9.42, 20.358], [0.406, 7.609, 22.528], [0.084, 9.358, 24.341], [9.436, 7.608, 23.921], [1.592, 7.609, 18.688], [5.396, 5.438, 16.746], [8.271, 8.108, 16.882], [9.346, 8.464, 18.518], [0.5, 9.441, 19.216], [4.184, 4.106, 23.919], [8.186, 0.608, 22.336], [9.884, 0.643, 18.725], [8.142, 2.36, 24.295], [8.187, 7.607, 22.336], [0.76, 2.22, 18.881], [9.611, 9.459, 20.696], [6.773, 2.358, 22.82], [6.821, 9.432, 17.277], [7.773, 4.722, 15.827], [10.31, 0.543, 14.112], [2.935, 0.608, 22.332], [5.657, 0.608, 22.528], [9.438, 0.606, 23.919], [0.407, 0.608, 22.524], [1.521, 5.86, 22.815], [3.126, 7.497, 20.144], [5.332, 2.357, 24.345], [6.773, 9.358, 22.818], [8.464, 0.784, 20.147], [5.659, 7.607, 22.527], [9.435, 4.107, 23.922], [8.141, 9.36, 24.293], [8.392, 7.685, 20.17], [2.933, 4.108, 22.334], [10.583, 5.858, 24.343], [4.608, 7.573, 18.566], [2.014, 2.508, 14.366], [7.962, 1.575, 12.744], [1.144, 9.662, 13.826], [0.018, 4.534, 14.389], [7.228, 7.376, 12.579], [5.672, 9.276, 18.841], [9.5, 8.576, 12.481], [0.279, 6.432, 15.345], [1.809, 5.858, 20.623], [7.496, 4.418, 18.591], [0.446, 3.767, 11.834], [2.838, 1.585, 14.166], [7.253, 7.177, 18.505], [4.39, 2.242, 20.671], [10.029, 3.747, 17.79], [6.912, 2.348, 20.723], [7.212, 1.718, 18.537], [4.009, 1.813, 13.653], [0.704, 3.332, 15.963], [5.417, 7.851, 14.768], [9.899, 6.615, 17.072], [5.551, 4.667, 14.155], [4.719, 3.53, 12.848]]}, "run_times": ["melt and quench of 2 cells with the learned potential PET-MAD, 64 runs (168 atoms): 2,251 to 5,944 s each on 4 vCPUs (AMD EPYC, Intel Xeon).", "r²SCAN relaxation, 119 runs (168 atoms): 182 to 920 s each on 16 vCPUs (AMD EPYC, Intel Xeon).", "HSE06 single point, 4 runs (168 atoms): 528 to 928 s each on 16 vCPUs (AMD EPYC, Intel Xeon)."]}